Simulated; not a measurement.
{"series": "The residual resistivity of TiN (rock salt) with S on sites of N", "what_changes": "their number", "about": "These values are gathered from the members' own records, and the series may have further members that aren't given here. A pair of members is compared in the methods that have both. The methods disagree on it if two put it in opposite orders, each by more than any stated margin, and it's otherwise too close to tell if one is within that margin. Signs are counted likewise. A percentage is null where the mean size is within the margin. Agreement between methods doesn't show that they're right.", "quantities": [{"quantity": "the residual resistivity, in µΩ·cm", "methods_and_checks": ["The Kubo–Greenwood formula on plane-wave DFT in VASP, with our own extrapolation from an added scattering rate η to none, in three random supercells of about 200 sites, with their atoms at rest after relaxations by a learned potential and then PBEsol. The cells' scatter leaves a value unsure by several per cent or more, in all the methods alike, so close members' order is unsure. We didn't calculate whether a crystal would hold so much disorder. We compared about 680 of our results with about 3 defects for each 100 sites, in PBEsol, with the dilute limit by another method and program, which they needn't match exactly. In hosts with ample carriers, about 530 defects with no spin gave a median of 0.99 times that limit, with four fifths between 0.78 and 1.22 times, and all between 0.3 and 2.5. Another 70 weak scatterers, whose limit is under 5 µΩ·cm, gave 0.8 to 2.3 times, and 34 that were run with spin 0.2 to 1.9. In semimetals and other hosts with few carriers, 46 gave 0.1 to 3.3 times. That leaves out the cases that we call unresolved and ten whose guests lay in another place, and no larger amount was compared. The functionals share these errors, so their spread is no bound on them. This method narrowly passed its lab check on crystals. r²SCAN (or PBEsol, for three with moments) was off by a factor of 1.32 on average, where our limit for passing is 1.35, against the measured residual resistivities of 21 crystals with 2 to 26% of vacancies or solutes. It gave 0.6 to 1.3 times the measured value, but 3.5 times for one nitride whose perfect crystal is unstable. It put in the right order all ten pairs that differ only in amount, and whose measured values differ by over 20%. None had interstitials or exchanged atoms, and none was of NiAl, TiN, Ru, Mo, Rh or Ir."], "members": [{"member": "2.9 for each 100 of all its sites, which is 6% of its N sites", "r²SCAN": 19.7, "PBEsol": 19.3, "LDA": 19.6}, {"member": "12.0 for each 100 of all its sites, which is 24% of its N sites", "r²SCAN": 91.5, "PBEsol": 88.0, "LDA": 88.5}], "agreement": {"margin": 2.0, "all methods": {"on_each_member's_sign": {"agree": 2, "disagree": 0}, "on_each_pair's_order": {"agree": 1, "disagree": 0}}, "PBEsol against r²SCAN": {"on_each_member's_sign": {"agree": 2, "disagree": 0}, "on_each_pair's_order": {"agree": 1, "disagree": 0}, "mean_difference": -1.95, "mean_absolute_difference_as_percent_of_the_mean_size": 3.5, "mean_absolute_difference_in_changes_between_members_as_percent_of_their_mean_size": 4.3}, "LDA against r²SCAN": {"on_each_member's_sign": {"agree": 2, "disagree": 0}, "on_each_pair's_order": {"agree": 1, "disagree": 0}, "mean_difference": -1.55, "mean_absolute_difference_as_percent_of_the_mean_size": 2.8, "mean_absolute_difference_in_changes_between_members_as_percent_of_their_mean_size": 4.0}}}]}